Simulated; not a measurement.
{"formula": "VWIr6", "space_group": "P-6m2", "property": "electric field gradients and quadrupole couplings", "method": {"name": "r²SCAN", "program": "dft", "known_error": "These runs use's own PAW data, which differ from the ground state's."}, "notes": ["The gradients are for atoms at rest. Vzz is the tensor's principal value of largest size. A coupling is the size of eQVzz/h, for the isotope's tabulated quadrupole moment Q (Stone, IAEA, INDC(NDS)-0833, 2021). A site's number counts its element's sites in the structure's order.", "Spin–orbit coupling is left out, which can move the gradients at and beside W and Ir. In our tests it moved some heavy elements' by next to nothing, and Bi's in Bi₂Se₃ by over half.", "We haven't compared a gradient at W with measurement, so the known error doesn't cover it."], "caution": "Some of these results are doubtful; see the notes after them.", "structure": {"cell": {"a": 5.47, "c": 4.361}, "sites": [["V", "1a", 0, 0, 0], ["W", "1d", "1/3", "2/3", 0.5], ["Ir", "3j", 0.5007, 0.4993, 0], ["Ir", "3k", 0.8343, 0.1657, 0.5]], "relaxed_in": "r²SCAN", "starting_structure": "a calculated one from the Open Quantum Materials Database"}, "values": {"sites": {"V": {"Vzz_1e21_V_per_m2": -1.61, "asymmetry": 0.0, "isotope": "51V", "quadrupole_coupling_size_MHz": 2.03, "highest_NQR_line_MHz": 0.434}, "W": {"Vzz_1e21_V_per_m2": -6.9, "asymmetry": 0.0}, "Ir1": {"Vzz_1e21_V_per_m2": -8.09, "asymmetry": 0.37, "Vzz_axis": "along c", "isotope": "191Ir", "quadrupole_coupling_size_MHz": 160, "highest_NQR_line_MHz": 81.6}, "Ir2": {"Vzz_1e21_V_per_m2": -4.55, "asymmetry": 0.0, "Vzz_axis": "along c", "isotope": "191Ir", "quadrupole_coupling_size_MHz": 89.7, "highest_NQR_line_MHz": 44.8}}}, "ground_state": {"method": "r²SCAN", "program": "dft", "energy_above_hull_meV_per_atom": 0, "magnetic_order": "none"}, "notes_on_the_results": {"notes": ["By Löwdin's projections in the DFT code, Ir1's d orbitals hold 7.87 electrons, and dxy + dx²−y² − (dxz + dyz)/2 − dz² is +0.05, with z along the axis of Vzz; Ir2's d orbitals hold 7.88 electrons, and dxy + dx²−y² − (dxz + dyz)/2 − dz² is −0.01, with z along the axis of Vzz. These counts move charge from anions to cations, so they compare only between sites with like neighbours, and to about 0.03 electron. A positive imbalance makes Vzz more positive, but uneven p orbitals, which aren't counted, often outweigh it.", "The gradient at Ir1 and Ir2 is less sure than the known error says.", "At V and W, a coarser mesh of k-points may change the gradient by up to a quarter, or by 0.04 × 10²¹ V/m² where it is small."]}, "run_times": {"this_property": ["r²SCAN single point with electric field gradients (8 atoms, 4,275 k-points): 63 s on 4 vCPUs (Intel Xeon).", "r²SCAN single point with electric field gradients on a coarser k-mesh as a check (8 atoms, 2,160 k-points): 48 s on 4 vCPUs (Intel Xeon).", "r²SCAN single point (8 atoms, 972 k-points): 34 s on 4 vCPUs (AMD EPYC).", "Together these used 9.7 vCPU-minutes."]}}